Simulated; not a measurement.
{"formula": "K4HgP2", "space_group": "R-3m", "property": "lattice thermal conductivity", "of": {"temperature_K": 600}, "method": {"name": "the phonons' Boltzmann equation with three-phonon, four-phonon and isotope scattering, and wave-like tunnelling between branches, on forces from r²SCAN+rVV10", "program": "The DFT code, phono3py 4.13 and FourPhonon 1.3, with our own scripts for the force constants", "known_error": "In our tests near 300 K, some in PBEsol, crystals that were too anharmonic for this method or had imaginary modes came out at 0.3 to 4 times the measured value."}, "notes": ["An element's sites are numbered in the order in which the structure lists them.", "Wavevectors q are in the reciprocal axes of the conventional cell.", "The values leave out spin–orbit coupling.", "The remaining notes are on the crystal's structure and ground state.", "The gap in r²SCAN+rVV10 is typically 20 to 30% too narrow, by our tests."], "caution": "Some of these results are doubtful; see the notes after them.", "structure": {"cell": {"a": 5.606, "c": 26.972}, "sites": [["K", "6c", 0, 0, 0.2072], ["K", "6c", 0, 0, 0.3893], ["Hg", "3a", 0, 0, 0], ["P", "6c", 0, 0, 0.0885]], "relaxed_in": "r²SCAN+rVV10", "starting_structure": "a measured one from the Crystallography Open Database"}, "values": {"conductivity_W_per_m_K": null}, "ground_state": {"method": "r²SCAN+rVV10", "program": "dft", "energy_above_hull_meV_per_atom": 0, "magnetic_order": "none"}, "notes_on_the_results": {"notes": ["The conductivity isn't settled, since in displacements as large as thermal motion's at 600 K the cubic forces are 36.7% of the harmonic ones, and we trust force constants of the lattice at rest only up to 30%. The fitted force constants give no imaginary phonon.", "Its phonons' widths are on average 9.0% of their frequencies, where we trust this perturbation theory only up to 8%. The solution itself came to 0.75 W/(m K), as a mean over directions. That and the figures below may be far off, and count as no values. In our tests, crystals that were too anharmonic mostly came out at 0.4 to 0.9 times their measured conductivities, but CuI at 4 times. The force constants were fitted to the forces in 114 randomly displaced supercells, with Born charges found by perturbation theory with r²SCAN.", "By direction, the solution came to 0.76 W/(m K) in the plane of a and b, and 0.73 along c.", "The heat capacity is 1.17 MJ/(m³ K). In displacements as large as classical thermal motion's, the cubic forces are 37% of the harmonic ones. The strongest bonds set that figure, which says little of a loosely held atom. Over all the modes, most of which carry little heat, the phonons' widths are on average 9.0% of their frequencies. Four-phonon collisions make 17% of the scattering of those that carry the heat.", "Half of the heat is carried by phonons below 27 cm⁻¹, and nine tenths below 95, in a spectrum that reaches 365 and whose widest gap runs from 201 to 326. Half is carried by free paths of over 14 nm, in modes that hold 0.87% of the heat capacity. Half is carried by phonons that are faster than 1.7 km/s, and half by those that live longer than 6.9 ps. These medians follow whichever modes still carry the heat, so more scattering can raise them.", "By frequency, in steps of 20 cm⁻¹ from zero, the shares of the heat are 35, 38, 9, 4, 5, 4 and 3%, with 3% above 140. By branch, counted from the lowest at each wavevector, the first 6 carry 28, 28, 21, 3, 3 and 2%, and the other 15 together 15%.", "These are the 8 modes with the largest shares of the heat on this mesh of 1,521 wavevectors, each with its number of equivalent wavevectors, its frequency, speed and lifetime, and their joint share: branch 3 at q = (1/13, 0, 0), ×6, 18 cm⁻¹, 3.2 km/s, 23 ps, 5.1%; branch 2 at q = (1/13, 0, 0), ×6, 10 cm⁻¹, 1.9 km/s, 64 ps, 4.9%; branch 1 at q = (1/13, 0, 0), ×6, 8 cm⁻¹, 1.4 km/s, 57 ps, 2.5%; branch 1 at q = (1/13, 0, 1/3), ×6, 13 cm⁻¹, 1.9 km/s, 40 ps, 2.4%; branch 3 at q = (0, 0, 1/3), ×2, 17 cm⁻¹, 3.9 km/s, 27 ps, 2.4%; branch 3 at q = (1/13, 0, 1/3), ×6, 21 cm⁻¹, 3.0 km/s, 15 ps, 2.3%; branch 3 at q = (0, 1/13, 1/3), ×6, 22 cm⁻¹, 3.1 km/s, 13 ps, 2.2%; branch 2 at q = (0, 1/13, 1/3), ×6, 15 cm⁻¹, 2.3 km/s, 22 ps, 1.9%. The modes nearest Γ also stand for the longer waves that the mesh misses, so their shares, and those of the lowest frequencies, depend on the mesh. The four-phonon rates are sampled at random, so the lifetime and share of a mode that is scattered mostly that way can be far off.", "It would be 22% higher without four-phonon scattering, the same with one isotope of each element, and 1% lower by relaxation times, which treat every collision as resisting the flow. Tunnelling between modes gives 18% of it, or 0.14 W/(m K), which is left out of the shares of the heat above. Our own correction for the longest sound waves, which phono3py's mesh samples poorly, gives 10% of the conductivity. In grains of 100 nm, whose walls scatter every phonon, it is 0.62 W/(m K), or 83% as much. That includes 0.14 W/(m K) of tunnelling, which was calculated again with the walls' scattering added to the modes' widths. Of the heat in those grains, tunnelling aside, half is carried below 32 cm⁻¹ and nine tenths below 107, and the lowest three branches carry 72%. With tunnelling, the conductivity within such a grain is 0.63 W/(m K) along a, 0.63 along b and 0.61 along c. Tunnelling isn't calculated again for the mean values without four-phonon scattering and with one isotope of each element, but is held at 0.14 W/(m K).", "By the fitted force constants, the lowest optical mode at Γ is 52 cm⁻¹, moving the atoms mostly perpendicular to c, with 61% of its kinetic energy on K (31% on K1 and 30% on K2) and 39% on P; and the lowest mode of the waves that double the cell, at q = (0, 0, 3/2), is 26 cm⁻¹, moving the atoms mostly perpendicular to c, with 63% of its kinetic energy on Hg, 25% on K (17% on K2) and 12% on P. Under 40 cm⁻¹ the fit can be off by tens of cm⁻¹, and can hide a weak instability. A mode can be low because its atoms are heavy, so these shares needn't show which atom is held most loosely.", "At 600 K its phonons are strongly damped. Heat then also shifts their frequencies, which is left out, and can change the value by a third or more.", "A separate calculation of its harmonic spectrum, by frozen waves, found no imaginary mode at its own wavevectors."]}, "run_times": {"this_property": ["Drawing of randomly displaced supercells: 1 s on 4 vCPUs (Intel Xeon).", "r²SCAN+rVV10 single point, 78 runs: from 6 s (28 atoms, 2×2×2 k-mesh) to 16 s (35 atoms, 12 k-points) on 16 vCPUs (AMD EPYC), summing to 13 min.", "r²SCAN+rVV10 single point, 40 runs: from 13 s (21 atoms, 2×2×2 k-mesh) to 22 s (28 atoms, 6 k-points) on 4 vCPUs (AMD EPYC), summing to 12 min.", "r²SCAN DFPT permittivity and Born charges with their ground state (7 atoms, 108 k-points, further k-points of its own for the field's response): 17 s on 16 vCPUs (AMD EPYC).", "phono3py and FourPhonon, phonon Boltzmann transport with three-phonon scattering and randomly sampled four-phonon processes, after a fit of force constants to given forces (7 atoms, 1,521 three-phonon q-points): 4.4 min on 16 vCPUs (Intel Xeon).", "Together these used 5.6 vCPU-hours."]}}